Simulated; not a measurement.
{"formula": "CoO", "space_group": "Fm-3m", "property": "the electronic and static permittivities, Born charges and optical vibrations at Γ", "method": {"name": "the dielectric response, starting from the crystal as relaxed in r²SCAN+D4", "program": "our DFT code", "in_general": "Perturbation theory gives the electronic permittivity and, except in most magnets, the Born charges. Where it can't take the ground state's functional, another stands in. Harmonic vibrations give the ions' part. Against measurements, r²SCAN's electronic permittivity was typically 5% off (HSE06's 2%), at worst 31% high or 66% low, and the top frequency 3%. Across 120 crystals, r²SCAN's static permittivity was typically 4% off below 20, and 21% above. Our DFT code gives the electrons' response and force constants. A repeat uses VASP. Our own scripts take slopes where runs give only forces or Berry phases, impose symmetry and sum rules, find the modes, and apply Gonze and Lee's formulas."}, "values": {"electronic_permittivity": null, "static_permittivity": null, "refractive_index": null, "birefringence": null, "lowest_optical_vibration_at_Γ_in_cm⁻¹": null, "highest_vibration_at_Γ_without_the_longitudinal_shift_in_cm⁻¹": null, "highest_vibration_at_Γ_with_the_longitudinal_shift_in_cm⁻¹": null}, "structure": {"cell": {"a": 4.222}, "sites": [["Co", "4a", 0, 0, 0], ["O", "4b", 0.5, 0.5, 0.5]], "relaxed_in": "r²SCAN+D4", "starting_structure": "a measured one from the Crystallography Open Database"}, "notes_on_the_results": {"notes": ["Permittivity: no result. This run in r²SCAN+D4, on its own k-mesh, didn't regain the gap that the ground state's run has."]}, "run_times": {"this_calculation": ["Our DFT code, r²SCAN+D4 finite-difference Γ-point phonons with their ground state, stopped by an error (4 atoms, 784 k-points, spin-polarised): 4 s on 16 vCPUs (AMD EPYC)."]}}